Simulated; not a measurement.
{"formula": "Sr2Ir3CuAs4", "space_group": "P-4m2", "property": "Mössbauer parameters", "of": {"nucleus": "193Ir"}, "method": {"name": "r²SCAN", "program": "dft", "known_error": "These runs use's own PAW data, which differ from the ground state's."}, "notes": ["Spin–orbit coupling is left out, which can move the gradients at and beside Ir. In our tests it moved some heavy elements' by next to nothing, and Bi's in Bi₂Se₃ by over half."], "structure": {"cell": {"a": 4.4, "c": 9.789}, "sites": [["Sr", "2g", 0, 0.5, 0.2526], ["Ir", "1a", 0, 0, 0], ["Ir", "2g", 0, 0.5, 0.6139], ["Cu", "1b", 0.5, 0.5, 0], ["As", "1c", 0.5, 0.5, 0.5], ["As", "1d", 0, 0, 0.5], ["As", "2g", 0, 0.5, 0.8694]], "relaxed_in": "r²SCAN", "starting_structure": "a calculated one from the Alexandria database"}, "values": {"sites": {"Ir1": {"isomer_shift_mm_per_s": -0.79, "quadrupole_splitting_mm_per_s": 0.17, "Vzz_1e21_V_per_m2": 1.13, "asymmetry": 0, "Vzz_axis": "along c"}, "Ir2": {"isomer_shift_mm_per_s": 0.21, "quadrupole_splitting_mm_per_s": -0.81, "Vzz_1e21_V_per_m2": -5.27, "asymmetry": 0.03, "Vzz_axis": "along c (towards a neighbouring As)"}}, "mean_isomer_shift_mm_per_s": -0.12}, "ground_state": {"method": "r²SCAN", "program": "dft", "energy_above_hull_meV_per_atom": 106, "magnetic_order": "none"}, "notes_on_the_results": {"notes": ["The parameters are for atoms at rest. Velocities are for the γ ray of 73 keV. The splitting has the sign of eQVzz, for the ground level's tabulated quadrupole moment Q of +751 mb (Stone, IAEA, INDC(NDS)-0833, 2021). A site's number counts its element's sites in the structure's order.", "By Löwdin's projections in the DFT code, Ir1's d orbitals hold 8.19 electrons, and dxy + dx²−y² − (dxz + dyz)/2 − dz² is −0.13, with z along the axis of Vzz; Ir2's d orbitals hold 8.10 electrons, and dxy + dx²−y² − (dxz + dyz)/2 − dz² is −0.17, with z along the axis of Vzz. These counts move charge from anions to cations, so they compare only between sites with like neighbours, and to about 0.03 electron. A positive imbalance makes Vzz more positive, but uneven p orbitals, which aren't counted, often outweigh it.", "The isomer shift is against Ir metal, from the density at the nucleus by a straight line that is fitted to the measured shifts of 7 sites. So few sites make the known error itself unsure, and five of them are complex ions, which we calculated in salts of our own choice."]}, "run_times": {"this_property": ["r²SCAN single point with electric field gradients (10 atoms, 2,028 k-points): 5.1 min on 4 vCPUs (Intel Xeon).", "r²SCAN single point with electric field gradients on a coarser k-mesh as a check (10 atoms, 968 k-points): 58 s on 4 vCPUs (Intel Xeon).", "r²SCAN single point (10 atoms, 486 k-points): 53 s on 4 vCPUs (AMD EPYC).", "Together these used 28 vCPU-minutes."]}}